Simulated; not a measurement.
{"formula": "SnGeS3", "space_group": "P2_1/c", "property": "relaxed structure and ground state", "method": {"name": "HSEsol", "program": "dft", "in_general": "The crystal is relaxed with density functional theory in a plane-wave PAW code, using HSEsol, a hybrid of PBEsol with a quarter of exact exchange at short range, with spin. DFT starts from a learned potential's guess (PET-MAD or PET-OMat) where that lies near the starting structure, and from the starting structure too where the guess goes far. A few collinear magnetic orders are tried wherever a moment survives, and the relaxation keeps the starting symmetry unless such an order lowers it. All this is at 0 K, for perfectly ordered crystals, without zero-point energy, spin–orbit coupling, a Hubbard U or long-range dispersion forces. Here r²SCAN relaxes each crystal first and searches its magnetic orders. HSEsol then relaxes it again on a coarser k-mesh, and its energy is corrected to the usual mesh by the change that r²SCAN shows between the two. In HSE06, where we tested it, that leaves an error of about 2 meV per atom in an insulator, and up to 20 in a metal. Where both functionals give a crystal no moments and a gap of over 0.15 eV, and r²SCAN shows that the coarser mesh displaces its structure, that is corrected in the same way.", "caveats": ["HSEsol keeps HSE06's screening length, which HSE06's authors chose partly by its agreement with 13 solids' measured band gaps, and this crystal may have been among them."]}, "values": {"volume_Å3_per_atom": 25.05, "density_g_per_cm3": 3.81, "formation_energy_eV_per_atom": -0.428, "band_gap_eV": 2.15, "least_direct_gap_eV": 2.15, "magnetic_order": "none"}, "structure": {"cell": {"a": 7.428, "b": 10.34, "c": 6.777, "beta": 105.76}, "sites": [["Sn", "4e", 0.125, 0.0722, 0.281], ["Ge", "4e", 0.3111, 0.7166, 0.492], ["S", "4e", 0.0558, 0.6673, 0.9085], ["S", "4e", 0.2149, 0.5164, 0.4236], ["S", "4e", 0.4957, 0.2259, 0.6929]], "relaxed_in": "HSEsol", "starting_structure": "a measured one from the Crystallography Open Database", "before_relaxation": {"space_group": "P2_1/c", "cell": {"a": 7.27, "b": 10.197, "c": 6.846, "beta": 105.34}, "sites": [["Sn", "4e", 0.1247, 0.0815, 0.2738], ["Ge", "4e", 0.3189, 0.7084, 0.4967], ["S", "4e", 0.0519, 0.6783, 0.9191], ["S", "4e", 0.2241, 0.5054, 0.4132], ["S", "4e", 0.4874, 0.2158, 0.6856]]}}, "measured": ["Measured at an unlisted temperature: a = 7.270 Å, b = 10.197 Å, c = 6.846 Å and β = 105.34° (Sejkora et al., European Journal of Mineralogy, 2001; COD 9005509). The relaxed volume is 2.4% larger. In the measured cell, the relaxed fractional coordinates put every atom within 0.16 Å of its measured place."], "notes_on_the_results": {"notes": ["Relaxed SnGeS₃: space group P2_1/c, 20 atoms in the primitive cell, 25.05 Å³ per atom, 3.81 g/cm³", "Neighbours: Sn has 5 S at 2.59 to 3.13 Å [2 more S at 3.63 to 3.71 Å]. Ge has 4 S (1 at 2.18, 1 at 2.20 and 2 at 2.23 Å) [GeS₄ tetrahedron, angles 101 to 121°]. S1 has 1 Ge at 2.18 Å and 3 Sn (1 at 2.72, 1 at 2.96 and 1 at 3.13 Å). S2 has 1 Ge at 2.20 Å and 2 Sn at 2.59 and 2.83 Å. S3 has 2 Ge at 2.23 Å (102° apart). The shortest Ge–Ge distance is 3.46 Å and Sn–Ge 3.59 Å.", "The strongest bonds, judged by their lengths, form layers, and the shortest contact between those is Sn–S at 3.63 Å.", "DFT ends in this structure both from the starting structure and from a learned potential's guess. Those two relaxations were in r²SCAN, from whose result HSEsol went on.", "Formation energy: −0.428 eV per atom, from grey Sn (space group Fd-3m), Ge (space group Fd-3m) and orthorhombic S₈ (space group Fddd).", "Magnetism: no moments.", "r²SCAN had relaxed the crystal to 26.71 Å³ per atom.", "Band gap (HSEsol): 2.15 eV, direct, at the zone-boundary point k = (0.5, 0, 0). On this structure r²SCAN's gap is 1.74 eV, from the zone-boundary point k = (0.5, 0, 0) to a point near k = (0.19, 0, −0.1), and its least direct gap is 1.80 eV. Here k is in the reciprocal axes of the conventional cell."]}, "run_times": {"this_calculation": ["r²SCAN single point, 3 runs (20 atoms): from 6 s (12 k-points) to 16 s (20 k-points, spin-polarised) on 4 vCPUs (AMD EPYC), summing to 38 s.", "r²SCAN single point (20 atoms, 90 k-points): 6 s on 16 vCPUs (AMD EPYC).", "r²SCAN relaxation, 4 runs (20 atoms): from 6 s (12 k-points, 6 steps) to 16 s (12 k-points, 10 steps) on 16 vCPUs, summing to 44 s.", "HSEsol relaxation (20 atoms, 12 k-points, 9 steps): 8.8 min on 16 vCPUs (AMD EPYC).", "r²SCAN single point with band energies, 2 runs (20 atoms, 20 k-points): 8 s (bands at 66 k-points) and 9 s (bands at 26 k-points) on 16 vCPUs.", "r²SCAN single point with band energies (20 atoms, 20 k-points, bands at 10 k-points): 10 s on 4 vCPUs (AMD EPYC).", "HSEsol single point with band energies (20 atoms, 24 k-points, bands at 2 k-points): 1.7 min on 32 vCPUs (AMD EPYC).", "Together these used 3.6 vCPU-hours."]}}